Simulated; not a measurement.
{"reaction": "[Y(H₂O)₈]³⁺ + Cl⁻ ⇌ [YCl(H₂O)₇]²⁺ + H₂O", "what": "Binding of Cl⁻, to give Y(III) with 1 × chloride, at a net charge of +2", "ligand": {"name": "chloride", "as_a_neutral_molecule": "HCl", "SMILES_without_its_movable_protons,_and_with_its_donors_numbered": "[Cl-:1]"}, "about": "An equilibrium in water at 25 °C and infinite dilution, of the sort that decides what wet etches, cleans and polishes dissolve and keep in solution. A complex here has one central atom, and is given in its lowest form found, with whatever number of bound waters that has. Ions and ligands are crossed to fill series, so many of these species would really precipitate, polymerise or react further, or form too slowly to be seen, and none of that is considered.", "series": ["Binding of Cl⁻, to give M(III) with 1 × chloride, at a net charge of +2", "Binding of L, with a charge of −1, to give Y(III) with 1 × L, at a net charge of +2", "Binding of Cl⁻, to give Y(III) with n × chloride, at a net charge of +3 − n"], "method": {"solvent": "There are two models of the water, both inside a continuum. The fuller one gives each solute 12 explicit outer waters, beyond any that are bound to its centre. The other has no outer waters. The continuum has no hydrogen bonds, and hydrates small or highly charged ions too weakly, so without outer waters a reaction that neutralises charge is often too favourable by many powers of ten.", "structures": "The learned potential OrbMol-v2, with a cheap continuum and corrections from DFT, searched the number of bound waters, the donors, the protons' places, the shape and the conformation. The lowest forms were then relaxed in B3LYP-D4 by PySCF, in C-PCM water with SMD's radii, with def2-SVP on H to F, def2-TZVP on heavier atoms (less the main groups' f functions), and diffuse functions on N, chalcogens and halogens. They were ranked by their free energy in ωB97M-V, the main method, less 8 kJ/mol for each bound water, which is our estimate of its gain from outer waters. The lowest was given outer waters, as were any close second and any likely form with one or two more bound waters, which may last only among outer ones. The lowest of those was then taken, by that method and the potential's vibrations, or by DFT's own where those were in doubt. It's used in every method. The model with no outer waters uses the form from which that cluster was begun, which needn't be its own lowest. Except under its clusters, a species is described below as it is with no outer waters.", "outer_waters": "The learned potential searched about 250 arrangements of the outer waters on that form, and B3LYP-D4 relaxed the whole of the likeliest cluster in which the solute keeps its protons and ligands. Its vibrations are from one-sided differences of DFT's forces, less the potential's estimate of their anharmonic error. A solute X has the chemical potential of X(H₂O)₁₂, less that of (H₂O)₁₂ at a twelfth of the liquid's concentration. One minimum so stands for the liquid's many arrangements. Bound waters may come off as it relaxes, which leaves more than 12 outer ones, and those further ones are subtracted at water's own chemical potential. The solute's conformation isn't searched again among the waters, so it may keep an inner hydrogen bond that they would really open. A free ligand, or an ion with only water's ligands, usually has the mean of two or three independent searches. Any CCSD(T) value with outer waters is ωB97M-V's, plus what CCSD(T) changes in the reaction without them, in which each proton is for this counted as H₃O⁺ less H₂O. There is none if a species has another form among the waters.", "free_energies": "All methods share the terms for nuclear motion: a rigid rotor with B3LYP-D4's unscaled harmonic vibrations, from differences of its forces, with Grimme's free-rotor entropy for modes under about 100 cm⁻¹. Small imaginary wavenumbers, which waters' nearly free turns often give, count as real. The terms include the spin's multiplicity and the symmetry number, which for a complex and its clusters is that of its donors on the nearest ideal polyhedron, halved if it's chiral and its ligand isn't. A linear complex has the whole molecule's, if that is larger. Other forms, conformers and orbital degeneracy aren't counted. Solutes are at 1 mol/L, and water is the pure liquid.", "energies": "Final energies are single points by PySCF, in the def2-TZVPD basis with density fitting, in SMD's continuum of water at 25 °C, with SMD18's radii for Br and I and at least 2 Å for each metal. Elements past Kr have def2's scalar-relativistic core potentials, and there is no other relativity, no spin–orbit coupling and no counterpoise correction. The second continuum is C-PCM, with 1.2 times the van der Waals radii (1.32 Å for H, and at least 2.4 Å for metals) and no surface tensions. The values in a vacuum are on the same structures. There most ions with two or more negative charges don't bind their last electrons, which only the basis holds in. CCSD(T) is a composite estimate of its basis limit in a vacuum, with ωB97M-V's solvation energy added: Hartree–Fock in quadruple zeta, MP2's correlation extrapolated from triple and quadruple zeta (both by PySCF), and Psi4's DLPNO-CCSD(T) less its local MP2 in triple zeta, with its normal cut-offs, but for a tight one on pairs and looser ones on triples. The bases are jun-cc-pV(n+d)Z for H, B to F and Al to Cl, cc-pwCVnZ for the d block, and aug-cc-pwCVnZ less its highest diffuse shell for the heavier p block, with core potentials from Cu on. The d block's outer cores and the heavier p block's d shells are correlated, and other cores are frozen. On 14 small reactions of ours, the local approximation was 0.014 eV (0.6% of their mean size) from canonical CCSD(T) on average, and at most 0.04 eV (3%), and bound every complex a little too weakly.", "water": "With outer waters, a water molecule's chemical potential is the step from (H₂O)₁₂ to (H₂O)₁₃, by the means of about 16 searches of each. Without them, it's that of one molecule in the continuum, at 55.34 mol/L.", "properties": "Charges, spins and Wiberg's bond orders are of ωB97M-V's orbitals in SMD, in intrinsic atomic orbitals that are built on the free atoms' Hartree–Fock orbitals. The frontier levels are that calculation's too, where the lowest empty one is often a diffuse state, and the dipole is about the centre of mass.", "tests": "Of 464 species that were searched again with twice the starts, 13 came out over 14 kJ/mol lower with outer waters, which is 2.5 powers of ten in a constant, and 13 as much higher. The largest fall was 25 kJ/mol. Of 925 searches of outer waters on ions that had several, 1 ended over 25 kJ/mol above their middle one, or the lower of two. Such a stray is left out, but wouldn't be noticed in a complex with a ligand, which nearly always has only one. In 189 reactions with no outer waters, ωB97M-V/def2-QZVPPD was 2.9 kJ/mol from the main method on average (4.2% of their free energies' mean size). In 189 reactions with no outer waters, ωB97M-V by Psi4 was 0.9 kJ/mol from the main method on average (1.3% of their free energies' mean size).", "runs": "The runs below include those on rival forms, whose warnings needn't apply to the forms that are used."}, "results": [{"model": "with 12 outer waters", "equation": "[Y(H₂O)₈]³⁺ + Cl⁻ ⇌ [YCl(H₂O)₇]²⁺ + H₂O", "known_error": "Against 553 binding constants that were measured, or follow from measured constants, ωB97M-V's values with 12 outer waters were 2.5 powers of ten off on average (50% of their mean size), with a mean error of +1.8. The other methods' average misses were: PBE0-D3(BJ) 3.3, r²SCAN-D4 2.9, CCSD(T) 2.5 (on 131). Between like-charged cases that differ only in the ion or the ligand, the 2741 changes were off by 67% of their measured mean size, and 92% of the 1754 of a power of ten or more had the right sign. Within one oxidation state, the 2708 changes were off by 67% of their measured mean size, and 92% of the 1736 of a power of ten or more had the right sign. The check of ωB97M-V, whose marks were 2 powers of ten, 50% and 85%, was missed. For the 270 with a ligand that we class, like this one, as binding by one donor, the mean error was +0.3, with a standard deviation of 1.9. For the 51 with this case's charges, the mean error was +0.3, with a standard deviation of 2.1. For the 5 with this ion, the mean error was +0.7, with a standard deviation of 1.1. For the 39 with this ligand, the mean error was −1.0, with a standard deviation of 2.0.", "scatter": "Independent searches of one solute's outer waters scatter by about 6 kJ/mol, which here is a standard deviation of about 1.4 in the value.", "log₁₀ K of binding": {"ωB97M-V": -1.0, "PBE0-D3(BJ)": -1.0, "r²SCAN-D4": -1.2, "CCSD(T)": 0.5}, "agreement": "The 4 methods differ in sign, and span 1.7, or 170% of ωB97M-V's value. They share the structures and the model of the water, whose errors aren't in that spread."}, {"model": "with no outer waters", "equation": "[Y(H₂O)₈]³⁺ + Cl⁻ ⇌ [YCl(H₂O)₇]²⁺ + H₂O", "known_error": "Against 553 binding constants that were measured, or follow from measured constants, ωB97M-V's values with no outer waters were 9.3 powers of ten off on average (185% of their mean size), with a mean error of +9.3. The other methods' average misses were: PBE0-D3(BJ) 10.0, r²SCAN-D4 10.1, LC-ωPBE-D3(BJ) 10.4, CCSD(T) 9.1 (on 188). Between like-charged cases that differ only in the ion or the ligand, the 2741 changes were off by 121% of their measured mean size, and 93% of the 1754 of a power of ten or more had the right sign. Within one oxidation state, the 2708 changes were off by 120% of their measured mean size, and 93% of the 1736 of a power of ten or more had the right sign. The check of ωB97M-V, whose marks were 2 powers of ten, 50% and 85%, was missed. For the 270 with a ligand that we class, like this one, as binding by one donor, the mean error was +6.9, with a standard deviation of 5.1. For the 51 with this case's charges, the mean error was +10.5, with a standard deviation of 5.4. For the 5 with this ion, the mean error was +8.9, with a standard deviation of 4.3. For the 39 with this ligand, the mean error was +8.3, with a standard deviation of 4.2.", "log₁₀ K of binding": {"ωB97M-V": 5.7, "PBE0-D3(BJ)": 6.2, "r²SCAN-D4": 6.1, "LC-ωPBE-D3(BJ)": 6.1, "CCSD(T)": 7.2}, "agreement": "The 5 methods agree in sign, and span 1.5, or 26% of ωB97M-V's value. They share the structures and the model of the water, whose errors aren't in that spread.", "in_another_continuum": {"ωB97M-V in C-PCM": 7.0}}], "free_energy's_parts_kJ_per_mol": {"ωB97M-V energy in a vacuum": -1158.9, "ωB97M-V SMD solvation": 1128.5, "B3LYP-D4 nuclear motion, with spin and symmetry": -2.3, "total with no outer waters": -32.7, "ωB97M-V change to the model with outer waters": 38.5, "total with 12 outer waters": 5.8}, "species": [{"species": "[Y(H₂O)₈]³⁺", "spin": "singlet", "coordination_number": 8, "shape": "square antiprismatic", "bonds_to_the_centre": [{"donor": "H₂O", "B3LYP-D4_lengths_Å": [2.389, 2.391, 2.397, 2.399, 2.399, 2.401, 2.405, 2.406], "ωB97M-V_bond_orders": [0.32, 0.32, 0.32, 0.32, 0.32, 0.32, 0.31, 0.31]}], "ωB97M-V_charges_e": {"Y": 1.52, "H₂O, on average": 0.18}, "most_positive_proton": {"on": "O", "ωB97M-V_charge_e": 0.436, "B3LYP-D4_bond_length_Å": 0.971}, "ωB97M-V_levels_eV": {"highest filled": -12.444, "lowest empty": 0.208}, "ωB97M-V_dipole_D": 4.04, "ωB97M-V_SMD_solvation_energy_kJ_per_mol": -1834.4, "CCSD_T1_diagnostic": 0.0097, "B3LYP-D4_zero_point_energy_kJ_per_mol": 503.0, "symmetry_number": 8, "searched": {"relaxations by the learned potential": 264, "constitutions ranked by DFT": 12, "forms that DFT began to relax": 6}, "other_forms": [{"form": "[Y(H₂O)₉]³⁺", "spin": "singlet", "shape": "tricapped trigonal prismatic", "donors": {"H₂O": 9}, "free_energy_above_it_with_no_outer_waters_kJ_per_mol": {"ωB97M-V": 13.3, "PBE0-D3(BJ)": 19.5, "r²SCAN-D4": 11.7, "LC-ωPBE-D3(BJ)": 20.9}}], "forms_compared_with_outer_waters": {"about": "Each is from its own search, and as DFT left it. Their free energies are by ωB97M-V and the learned potential's vibrations, and are unsure by about 10 kJ/mol. ", "forms": [{"form": "[Y(H₂O)₈]³⁺", "spin": "singlet", "shape": "square antiprismatic", "donors": {"H₂O": 8}, "free_energy_kJ_per_mol": 0}, {"form": "[Y(H₂O)₉]³⁺", "spin": "singlet", "shape": "tricapped trigonal prismatic", "donors": {"H₂O": 9}, "free_energy_kJ_per_mol": 8}]}, "its_clusters_with_outer_waters": [{"hydrogen_bonds_given_to_the_outer_waters": 13, "hydrogen_bonds_taken_from_them": 3, "ωB97M-V_charge_on_them_e": 0.74, "B3LYP-D4_bonds_to_the_centre_Å": {"H₂O": [2.378, 2.38, 2.394, 2.396, 2.405, 2.412, 2.413, 2.464]}, "ωB97M-V_chemical_potential_less_that_with_no_outer_waters_kJ_per_mol": -17.4}, {"hydrogen_bonds_given_to_the_outer_waters": 15, "hydrogen_bonds_taken_from_them": 4, "ωB97M-V_charge_on_them_e": 0.79, "B3LYP-D4_bonds_to_the_centre_Å": {"H₂O": [2.383, 2.395, 2.408, 2.412, 2.413, 2.431, 2.438, 2.44]}, "ωB97M-V_chemical_potential_less_that_with_no_outer_waters_kJ_per_mol": -18.0}]}, {"species": "Cl⁻", "spin": "singlet", "ωB97M-V_most_negative_donor's_charge_e": -1.0, "ωB97M-V_levels_eV": {"highest filled": -8.9, "lowest empty": 2.17}, "ωB97M-V_dipole_D": 0.0, "ωB97M-V_SMD_solvation_energy_kJ_per_mol": -269.7, "CCSD_T1_diagnostic": 0.0066, "B3LYP-D4_zero_point_energy_kJ_per_mol": 0.0, "symmetry_number": 1, "its_clusters_with_outer_waters": [{"hydrogen_bonds_given_to_the_outer_waters": 0, "hydrogen_bonds_taken_from_them": 4, "ωB97M-V_charge_on_them_e": -0.25, "ωB97M-V_chemical_potential_less_that_with_no_outer_waters_kJ_per_mol": -32.2}, {"hydrogen_bonds_given_to_the_outer_waters": 0, "hydrogen_bonds_taken_from_them": 4, "ωB97M-V_charge_on_them_e": -0.27, "ωB97M-V_chemical_potential_less_that_with_no_outer_waters_kJ_per_mol": -30.5}, {"hydrogen_bonds_given_to_the_outer_waters": 0, "hydrogen_bonds_taken_from_them": 4, "ωB97M-V_charge_on_them_e": -0.26, "ωB97M-V_chemical_potential_less_that_with_no_outer_waters_kJ_per_mol": -31.9}]}, {"species": "[YCl(H₂O)₇]²⁺", "spin": "singlet", "coordination_number": 8, "shape": "dodecahedral", "bonds_to_the_centre": [{"donor": "Cl", "B3LYP-D4_lengths_Å": [2.683], "ωB97M-V_bond_orders": [0.62]}, {"donor": "H₂O", "B3LYP-D4_lengths_Å": [2.385, 2.388, 2.389, 2.425, 2.435, 2.436, 2.445], "ωB97M-V_bond_orders": [0.33, 0.32, 0.32, 0.31, 0.3, 0.29, 0.29]}], "ωB97M-V_charges_e": {"Y": 1.37, "Cl": -0.6, "H₂O, on average": 0.17}, "most_positive_proton": {"on": "O", "ωB97M-V_charge_e": 0.437, "B3LYP-D4_bond_length_Å": 0.97}, "ωB97M-V_levels_eV": {"highest filled": -10.303, "lowest empty": 0.295}, "ωB97M-V_dipole_D": 11.72, "ωB97M-V_SMD_solvation_energy_kJ_per_mol": -944.8, "CCSD_T1_diagnostic": 0.0101, "B3LYP-D4_zero_point_energy_kJ_per_mol": 444.8, "symmetry_number": 1, "searched": {"relaxations by the learned potential": 264, "constitutions ranked by DFT": 10, "forms that DFT began to relax": 6}, "other_forms": [{"form": "[YCl(H₂O)₆]²⁺", "spin": "singlet", "shape": "capped octahedral", "donors": {"Cl": 1, "H₂O": 6}, "free_energy_above_it_with_no_outer_waters_kJ_per_mol": {"ωB97M-V": 10.4, "PBE0-D3(BJ)": 4.8, "r²SCAN-D4": 11.1, "LC-ωPBE-D3(BJ)": 4.4}}], "B3LYP-D4_harmonic_wavenumbers_cm⁻¹": "77i 14i 56 73 80 92 106 114 124 127 140 141 144 150 154 160 163 174 184 187 209 229 238 238 250 261 272 281 292 303 310 314 340 351 381 468 473 479 495 510 513 629 1551 1552 1556 1561 1574 1579 1595 3746 3747 3751 3754 3754 3756 3760 3826 3826 3828 3831 3834 3837 3842", "B3LYP-D4_atoms_Å": "Y 0.000 0.000 0.000; Cl -1.734 1.182 1.672; O 1.417 0.535 1.907; O 1.830 -1.531 -0.098; O -1.331 -1.698 -1.027; O 0.814 -0.151 -2.291; O -1.515 1.269 -1.406; O 1.207 2.011 -0.436; O -0.579 -1.728 1.630; H 2.102 -0.108 2.149; H 0.957 0.754 2.734; H 2.033 -2.183 0.592; H 2.058 -1.945 -0.945; H -1.964 -1.469 -1.726; H -1.799 -2.289 -0.415; H 0.981 0.679 -2.765; H 0.313 -0.708 -2.910; H -2.367 1.515 -1.012; H -1.711 0.944 -2.300; H 1.586 2.495 0.314; H 0.853 2.677 -1.046; H -1.014 -1.378 2.424; H 0.119 -2.321 1.951", "its_clusters_with_outer_waters": [{"hydrogen_bonds_given_to_the_outer_waters": 14, "hydrogen_bonds_taken_from_them": 7, "ωB97M-V_charge_on_them_e": 0.6, "B3LYP-D4_bonds_to_the_centre_Å": {"Cl": [2.875], "H₂O": [2.381, 2.393, 2.418, 2.418, 2.423, 2.435, 2.466]}, "ωB97M-V_chemical_potential_less_that_with_no_outer_waters_kJ_per_mol": -19.8}], "the_first_cluster's_B3LYP-D4_atoms_Å": "Y 0.000 0.000 0.000; Cl -0.970 1.708 2.099; O 1.829 -0.015 1.607; O 1.272 -2.035 -0.334; O -1.536 -1.395 -1.242; O 0.817 0.084 -2.274; O -1.762 1.325 -0.901; O 1.277 2.079 -0.359; O -0.991 -1.478 1.601; H 1.780 -0.618 2.392; H 2.042 0.872 1.967; H 1.275 -2.612 0.468; H 0.918 -2.614 -1.053; H -1.885 -1.020 -2.082; H -1.173 -2.271 -1.493; H 1.763 0.353 -2.345; H 0.663 -0.632 -2.936; H -1.967 2.213 -0.518; H -1.624 1.501 -1.859; H 1.597 2.474 0.485; H 2.095 1.882 -0.879; H -1.069 -1.195 2.540; H -0.527 -2.342 1.650; O 1.584 -1.622 3.796; H 0.737 -1.272 4.156; H 2.235 -1.569 4.512; O -0.028 4.073 -1.800; H 0.559 4.818 -1.997; H 0.519 3.423 -1.298; O -2.292 -0.440 -3.765; H -3.164 -0.543 -4.174; H -2.072 0.512 -3.821; O 3.866 -0.916 -0.120; H 3.178 -1.525 -0.456; H 3.378 -0.500 0.623; O -0.011 -3.509 -2.217; H 0.011 -4.465 -2.367; H 0.077 -3.068 -3.095; O -2.132 3.906 -0.003; H -1.383 4.172 -0.585; H -1.721 3.701 0.856; O 0.909 -3.476 1.934; H 1.263 -3.002 2.723; H 1.015 -4.425 2.095; O 3.298 1.066 -1.868; H 4.013 1.417 -2.419; H 3.686 0.362 -1.283; O 2.012 2.690 2.209; H 1.125 2.802 2.599; H 2.591 3.344 2.632; O 0.083 -1.714 -4.217; H 0.458 -1.668 -5.109; H -0.820 -1.319 -4.268; O -0.900 -0.567 4.222; H -1.597 -0.662 4.889; H -0.973 0.347 3.873; O -0.859 1.969 -3.480; H -0.131 1.380 -3.179; H -0.627 2.843 -3.097"}], "run_times": ["a search by a learned potential (OrbMol-v2, with a cheap continuum), with single points by B3LYP-D4 in C-PCM water in PySCF, 3 runs (3 to 31 atoms): 18 to 429 s each on 8 vCPUs (AMD EPYC).", "relaxation of the likeliest forms by B3LYP-D4 in C-PCM water, in PySCF, 2 runs (26 to 28 atoms): 796 to 905 s each on 8 vCPUs (AMD EPYC).", "a search by a learned potential (OrbMol-v2, with a cheap continuum), with single points and forces by B3LYP-D4 in C-PCM water in PySCF, 2 runs (26 to 31 atoms): 241 to 330 s each on 8 vCPUs (AMD EPYC, Intel Xeon).", "relaxation of the likeliest forms by B3LYP-D4 in C-PCM water, in PySCF (3 atoms): 17 s on 4 vCPUs (AMD EPYC).", "vibrations by B3LYP-D4 in C-PCM water, in PySCF (3 atoms): 5 s on 4 vCPUs (AMD EPYC).", "def2-TZVPD single points in PySCF, in four functionals in SMD water, and in ωB97M-V also in C-PCM and a vacuum, 10 runs (1 to 28 atoms): 9 to 1,297 s each on 4 vCPUs (AMD EPYC, Intel Xeon).", "vibrations by B3LYP-D4 in C-PCM water, in PySCF, 4 runs (20 to 28 atoms): 303 to 705 s each on 16 vCPUs (AMD EPYC).", "a search of outer waters by a learned potential (OrbMol-v2, with a cheap continuum), 9 runs (37 to 64 atoms): 419 to 1,175 s each on 32 vCPUs (AMD EPYC, Intel Xeon).", "relaxation with outer waters by B3LYP-D4 in C-PCM water, in PySCF, 9 runs (37 to 64 atoms): 310 to 1,132 s each on 16 vCPUs (AMD EPYC, Intel Xeon).", "def2-TZVPD single points in PySCF, in three functionals in SMD water, 5 runs (59 to 64 atoms): 793 to 1,363 s each on 32 vCPUs (AMD EPYC, Intel Xeon).", "vibrations with outer waters by B3LYP-D4 in C-PCM water, in PySCF, 12 runs (37 to 61 atoms): 642 to 2,350 s each on 32 vCPUs (AMD EPYC, Intel Xeon).", "single point by B3LYP-D4 in C-PCM water, in PySCF (1 atoms): 11 s on 4 vCPUs (AMD EPYC).", "def2-TZVPD single points in PySCF, in three functionals in SMD water, 3 runs (37 atoms): 535 to 639 s each on 8 vCPUs (AMD EPYC, Intel Xeon).", "a search for forms with more bound waters by a learned potential (OrbMol-v2, with a cheap continuum), with single points by B3LYP-D4 in C-PCM water in PySCF (26 atoms): 89 s on 8 vCPUs (AMD EPYC)."]}